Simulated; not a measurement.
{"material": "ZrO2 with Ba on 3.12% of the cation sites and compensating vacancies on 1.56% of the O sites, as a (111) film at +1% biaxial strain", "wanted": "its permittivity, stiffness and piezoelectric constants", "series": ["Fluorite oxides with 1 Ba on cation sites and 1 anion vacancy, in a cell of 32 formula units, as a (111) film at +1% strain: the host changes", "ZrO2 with 1 X on cation sites and 1 anion vacancy, in a cell of 32 formula units, as a (111) film at +1% strain: the element X changes", "ZrO2 with 1 Ba on cation sites and 1 anion vacancy, in a cell of 32 formula units, as a (111) film: the strain changes"], "method": "Plane-wave PAW DFT in our DFT code, at 0 K, in a neutral periodic cell of 32 formula units, Zr31BaO63, with a smooth cutoff centred at 570 eV (510 in HSE06). Structures were searched with the learned potential PET-MAD, and relaxed on the forces of r²SCAN+rVV10. The cations are in one fixed quasi-random arrangement. Vacancies and guest anions are on the lowest sites that a search of each stress-free phase found. The search for the tetragonal phase leans against forms in which Hf and Zr lose their eighth bond, so such a form can lie lower. The film is a bulk cell with no surfaces, whose plane is held at this strain from the same composition's stress-free polar phase (positive is tensile). It can stretch and shear out of that plane. The other phases are clamped to that plane, each in the lowest of the orientations that fit it best. One that wasn't found may last in an orientation that fits less well. Values in r²SCAN, PBEsol and LDA are each relaxed again in that functional, on its own lattice. Gaps are between the last filled and the first empty level on four k-points that include Γ, after a search for lower electronic states, and HSE06's are on the r²SCAN+rVV10 structures. Optical permittivities and Born charges are by perturbation theory, on k-points that our DFT code refines. The ions' harmonic response, the stiffness and the Berry phases are by finite differences on the k-point (¼, ¼, ¼).", "definitions": "Permittivities are relative and at fixed strain, stiffnesses are at fixed field, and piezoelectric constants are the proper ones. All are those of one domain, with no part from moving walls, hopping defects or a change of phase. Axes 1, 2 and 3 are x, y and z, which lie along or near each cell's a, b and c. In the polar phase a is the long axis, and c points along the polarisation as counted from the fluorite structure. The tetragonal phase has a cell like the fluorite's, and its fourfold axis is that of its largest shift, which is usually a. d33f is along the normal of the film, with the plane across it clamped. A mean is a third of the trace. Stiffnesses are the slopes of the stress in the strained state, and C13 is that of σ3. The effective polar frequency is that at which one vibration with all the Born charges' strength would give the ions' part of the permittivity. The shifts are means along axis 3, for a field or a strain along it, and linearity is tested only there. Coordinations are Hoppe's effective ones.", "known_errors": ["Mean errors of r²SCAN+rVV10 against measurements at room temperature, with marks that were set beforehand: monoclinic and polar fluorites' static permittivity, 17% on 4 values (mark 25%); bulk yttria-stabilised zirconia's static permittivity, 21% on 4 values (mark 20%) and 44% on 1 change with doping, which misses; doped tetragonal and cubic films' static permittivity, 41% on 6 values (mark 25%), which misses; yttria-stabilised zirconia's optical permittivity, 9% on 1 value (mark 10%).", "For HfO2 and its alloys alone, the sizes were off by these amounts: static permittivity −31 to +145% (8 values).", "For ZrO2 and its alloys alone, the sizes were off by these amounts: static permittivity −11 to +27% (6 values); optical permittivity +9% (1 value).", "Laboratories differ by up to about half on these permittivities. Stiffnesses, piezoelectric constants, strained films and uncompensated vacancies weren't checked against measurements.", "Against denser k-meshes, in one or two doped cells, the semilocal permittivities, stiffnesses and e33 moved by 0.2% at most, and the shears' e by under 2%, but the one k-point splits tetragonal HfO2's two equal principal values by up to 6%.", "In 16 polar cells VASP, along our DFT code's patterns of shifts, differed on average by 2.9% in the ions' part of ε33, 3.7% in e33 and 0.6% in C33.", "In 3 doped hafnias, the standard deviation between two or three quasi-random arrangements was 0 to 2% in the monoclinic phase's mean static permittivity, 1 to 5% in the polar one's, 18 to 39% in the tetragonal one's and 7 to 43% in e33.", "In 5 doped zirconias, the standard deviation between two or three quasi-random arrangements was 0 to 1% in the monoclinic phase's mean static permittivity, 1 to 10% in the polar one's, 2 to 7% in the tetragonal one's and 3 to 32% in e33."], "doubts": ["Some of these results are doubtful; see the notes after them."], "phases": {"polar orthorhombic (Pca2₁)": {"mean_static_permittivity": {"r²SCAN+rVV10": 26.3, "r²SCAN": 27.3, "PBEsol": 27.8, "LDA": 25.8}, "static_permittivity_normal_to_the_film": {"r²SCAN+rVV10": 25.7, "r²SCAN": 26.7, "PBEsol": 27.1, "LDA": 25.2}, "static_permittivity_11_22_33": {"r²SCAN+rVV10": [22.5, 27.6, 28.9], "r²SCAN": [23.1, 29.0, 30.0], "PBEsol": [23.9, 29.7, 29.7], "LDA": [22.3, 27.3, 27.6]}, "mean_optical_permittivity": {"r²SCAN+rVV10": 5.02, "r²SCAN": 4.99, "PBEsol": 5.47, "LDA": 5.46}, "e33_C_per_m2": {"r²SCAN+rVV10": -1.5, "r²SCAN": -1.37, "PBEsol": -1.42, "LDA": -1.62}, "e31_C_per_m2": {"r²SCAN+rVV10": -1.93, "r²SCAN": -2.29, "PBEsol": -1.8, "LDA": -1.32}, "e32_C_per_m2": {"r²SCAN+rVV10": -2.06, "r²SCAN": -2.08, "PBEsol": -1.95, "LDA": -1.86}, "e15_C_per_m2": {"r²SCAN+rVV10": -0.34, "r²SCAN": -0.42, "PBEsol": -0.34, "LDA": -0.22}, "e24_C_per_m2": {"r²SCAN+rVV10": 0.63, "r²SCAN": 0.61, "PBEsol": 0.68, "LDA": 0.69}, "d33f_pm_per_V": {"r²SCAN+rVV10": -2.31, "r²SCAN": -2.61, "PBEsol": -2.12, "LDA": -1.71}, "C11_C22_C33_GPa": {"r²SCAN+rVV10": [326, 344, 349], "r²SCAN": [297, 343, 351], "PBEsol": [317, 335, 339], "LDA": [358, 352, 350]}, "C23_C13_C12_GPa": {"r²SCAN+rVV10": [111, 93, 118], "r²SCAN": [111, 83, 106], "PBEsol": [111, 95, 119], "LDA": [117, 112, 139]}, "C44_C55_C66_GPa": {"r²SCAN+rVV10": [82, 75, 106], "r²SCAN": [79, 68, 100], "PBEsol": [76, 71, 101], "LDA": [81, 80, 110]}, "gap_eV": {"r²SCAN+rVV10": 4.21, "r²SCAN": 4.22, "PBEsol": 3.7, "LDA": 3.7, "HSE06": 5.29}, "lattice_constants_A": {"r²SCAN+rVV10": [5.315, 5.083, 5.124], "r²SCAN": [5.331, 5.095, 5.139], "PBEsol": [5.298, 5.073, 5.111], "LDA": [5.254, 5.038, 5.069]}, "what_explains_them_in_r²SCAN+rVV10": {"angles_deg": [90.8, 90.7, 90.7], "volume_per_cation_site_A3": 34.59, "density_g_per_cm3": 5.96, "by_element": {"Ba": {"coordination": 7.0, "bond_A": 2.607, "bader_charge_e": 1.53, "mean_born_charge_e": 2.85, "shift_against_O_pm_per_MV_per_cm": 0.69, "shift_against_O_pm_per_percent_of_strain": -2.04}, "Zr": {"coordination": 6.6, "bond_A": 2.148, "bader_charge_e": 2.68, "mean_born_charge_e": 5.35, "shift_against_O_pm_per_MV_per_cm": 1.02, "shift_against_O_pm_per_percent_of_strain": -1.13}, "O": {"coordination": 3.3, "bond_A": 2.148, "bader_charge_e": -1.35, "mean_born_charge_e": -2.68}}, "mean_stress_in_the_plane_GPa": 3.0, "anions'_mean_polar_shift_A": 0.281, "vacancies'_and_guest_anions'_sites": [{"what": "anion vacancy", "bonded_sites": ["Ba", "Zr", "Zr"], "nearest_dopant_A": 2.0}], "effective_polar_frequency_per_cm": 291, "ions'_part_of_the_permittivity_33": {"linear": 23.9, "between fields of ±1 MV/cm": 23.9}, "with_the_ions_clamped": {"e33_C_per_m2": 0.61, "C33_GPa": 400}, "ions'_part_of_e33_C_per_m2": {"linear": -2.11, "between strains of ±0.5%": -2.11}}}, "tetragonal (P4₂/nmc)": {"orientation": "It has its fourfold axis at about 55° to the film's normal.", "mean_static_permittivity": {"r²SCAN+rVV10": 33.0, "r²SCAN": 35.8, "PBEsol": 34.9, "LDA": 31.3}, "static_permittivity_normal_to_the_film": {"r²SCAN+rVV10": 30.5, "r²SCAN": 31.8, "PBEsol": 32.0, "LDA": 29.7}, "static_permittivity's_principal_values": {"r²SCAN+rVV10": [22.8, 34.5, 41.8], "r²SCAN": [22.8, 36.3, 48.2], "PBEsol": [24.6, 35.7, 44.2], "LDA": [23.9, 32.9, 37.2]}, "mean_optical_permittivity": {"r²SCAN+rVV10": 5.04, "r²SCAN": 5.02, "PBEsol": 5.5, "LDA": 5.49}, "gap_eV": {"r²SCAN+rVV10": 4.09, "r²SCAN": 4.1, "PBEsol": 3.59, "LDA": 3.6, "HSE06": 5.21}, "lattice_constants_A": {"r²SCAN+rVV10": [5.215, 5.12, 5.139], "r²SCAN": [5.236, 5.128, 5.151], "PBEsol": [5.194, 5.107, 5.128], "LDA": [5.144, 5.073, 5.09]}, "share_of_Hf_and_Zr_with_eight_bonds_of_those_that_vacancies_allow": {"r²SCAN+rVV10": 0.41, "r²SCAN": 0.41, "PBEsol": 0.41, "LDA": 0.44}, "what_explains_them_in_r²SCAN+rVV10": {"angles_deg": [90.2, 91.7, 91.4], "volume_per_cation_site_A3": 34.28, "density_g_per_cm3": 6.015, "by_element": {"Ba": {"coordination": 8.1, "bond_A": 2.625, "bader_charge_e": 1.54, "mean_born_charge_e": 2.78, "shift_against_O_pm_per_MV_per_cm": 0.82}, "Zr": {"coordination": 6.6, "bond_A": 2.152, "bader_charge_e": 2.69, "mean_born_charge_e": 5.39, "shift_against_O_pm_per_MV_per_cm": 1.34}, "O": {"coordination": 3.3, "bond_A": 2.155, "bader_charge_e": -1.35, "mean_born_charge_e": -2.7}}, "mean_stress_in_the_plane_GPa": 1.5, "anions'_mean_tetragonal_shift_along_a_b_c_A": [0.25, 0.03, 0.05], "vacancies'_and_guest_anions'_sites": [{"what": "anion vacancy", "bonded_sites": ["Ba", "Zr", "Zr", "Zr"], "nearest_dopant_A": 2.1}], "effective_polar_frequency_per_cm": 255, "ions'_part_of_the_permittivity_33": {"linear": 33.1, "between fields of ±1 MV/cm": 33.2}}}, "monoclinic (P2₁/c)": {"orientation": "It has its long axis (when stress-free) at about 55° to the film's normal, its twofold axis at about 55° to the film's normal and the normal within its obtuse angle.", "mean_static_permittivity": {"r²SCAN+rVV10": 21.6, "r²SCAN": 21.9, "PBEsol": 22.3, "LDA": 21.0}, "static_permittivity_normal_to_the_film": {"r²SCAN+rVV10": 23.3, "r²SCAN": 23.7, "PBEsol": 23.9, "LDA": 22.3}, "static_permittivity's_principal_values": {"r²SCAN+rVV10": [19.3, 21.9, 23.5], "r²SCAN": [19.1, 22.7, 23.9], "PBEsol": [19.5, 23.0, 24.3], "LDA": [18.9, 21.3, 22.8]}, "mean_optical_permittivity": {"r²SCAN+rVV10": 5.03, "r²SCAN": 5.0, "PBEsol": 5.47, "LDA": 5.47}, "gap_eV": {"r²SCAN+rVV10": 4.26, "r²SCAN": 4.26, "PBEsol": 3.7, "LDA": 3.69, "HSE06": 5.31}, "lattice_constants_A": {"r²SCAN+rVV10": [5.129, 5.329, 4.966], "r²SCAN": [5.15, 5.34, 4.978], "PBEsol": [5.116, 5.321, 4.95], "LDA": [5.066, 5.284, 4.914]}, "what_explains_them_in_r²SCAN+rVV10": {"angles_deg": [89.7, 94.8, 90.0], "volume_per_cation_site_A3": 33.81, "density_g_per_cm3": 6.098, "by_element": {"Ba": {"coordination": 6.4, "bond_A": 2.585, "bader_charge_e": 1.52, "mean_born_charge_e": 2.91, "shift_against_O_pm_per_MV_per_cm": 0.66}, "Zr": {"coordination": 6.6, "bond_A": 2.133, "bader_charge_e": 2.67, "mean_born_charge_e": 5.31, "shift_against_O_pm_per_MV_per_cm": 0.6}, "O": {"coordination": 3.3, "bond_A": 2.13, "bader_charge_e": -1.34, "mean_born_charge_e": -2.66}}, "mean_stress_in_the_plane_GPa": -4.5, "vacancies'_and_guest_anions'_sites": [{"what": "anion vacancy", "bonded_sites": ["Ba", "Zr", "Zr"], "nearest_dopant_A": 2.1}], "effective_polar_frequency_per_cm": 334, "ions'_part_of_the_permittivity_33": {"linear": 17.0, "between fields of ±1 MV/cm": 17.0}}}}, "changes": {"from": "ZrO2 with Ba on 3.12% of the cation sites and compensating vacancies on 1.56% of the O sites, as a (111) film at 0% biaxial strain", "the polar phase's static permittivity normal to the film": {"r²SCAN+rVV10": 0.2, "r²SCAN": 0.3, "PBEsol": 0.2, "LDA": 0.2, "methods_agree_on_the_sign": "too close to tell"}, "the polar phase's e33, in C/m²": {"r²SCAN+rVV10": 0.15, "r²SCAN": 0.07, "PBEsol": 0.14, "LDA": 0.24, "methods_agree_on_the_sign": "yes"}, "the polar phase's d33 with its plane clamped, in pm/V": {"r²SCAN+rVV10": 0.59, "r²SCAN": 0.56, "PBEsol": 0.67, "LDA": 0.75, "methods_agree_on_the_sign": "yes"}, "the tetragonal phase's static permittivity normal to the film, with its fourfold axis at about 55° to the film's normal": {"r²SCAN+rVV10": -22.0, "r²SCAN": -24.0, "PBEsol": -21.1, "LDA": -15.1, "methods_agree_on_the_sign": "yes"}}, "r²SCAN+rVV10_structure_of_the_polar_phase": {"cell_A": [[10.629, -0.06, -0.076], [-0.06, 10.166, -0.076], [-0.06, -0.06, 10.247]], "fractional_positions": {"Ba": "0.0083 0.0294 0.0118", "Zr": "0.9810 0.9888 0.5012; 0.0124 0.7600 0.7546; 0.0132 0.7553 0.2480; 0.9828 0.4832 0.9975; 0.9812 0.4962 0.5033; 0.0151 0.2613 0.7396; 0.0079 0.2672 0.2694; 0.7666 0.9892 0.7491; 0.7624 0.9894 0.2512; 0.7404 0.7606 0.0016; 0.7339 0.7581 0.5008; 0.7642 0.4903 0.7514; 0.7636 0.4933 0.2481; 0.7274 0.2560 0.9994; 0.7291 0.2546 0.4983; 0.4855 0.9862 0.9992; 0.4818 0.9871 0.5011; 0.5167 0.7560 0.7499; 0.5142 0.7566 0.2492; 0.4890 0.4935 0.9990; 0.4828 0.4904 0.4977; 0.5152 0.2560 0.7465; 0.5117 0.2564 0.2493; 0.2642 0.9856 0.7533; 0.2640 0.9874 0.2550; 0.2371 0.7527 0.9991; 0.2308 0.7570 0.5011; 0.2655 0.4947 0.7457; 0.2628 0.4909 0.2463; 0.2533 0.2622 0.9869; 0.2358 0.2544 0.4970", "O": "0.8625 0.8535 0.8702; 0.8828 0.8543 0.6243; 0.8629 0.8567 0.3782; 0.8760 0.8429 0.1330; 0.9326 0.5872 0.8235; 0.8153 0.5917 0.5729; 0.9304 0.5892 0.3245; 0.8156 0.5833 0.0683; 0.8632 0.3497 0.8741; 0.8827 0.3585 0.6229; 0.8611 0.3565 0.3762; 0.8884 0.3490 0.1258; 0.9275 0.0950 0.7830; 0.8093 0.0848 0.5535; 0.9343 0.0882 0.3090; 0.7930 0.0959 0.0783; 0.6148 0.8920 0.8766; 0.6324 0.8916 0.6246; 0.6116 0.8908 0.3754; 0.6322 0.8923 0.1251; 0.6813 0.6558 0.8202; 0.5657 0.6572 0.5700; 0.6809 0.6564 0.3210; 0.5690 0.6581 0.0727; 0.6134 0.3928 0.8729; 0.6336 0.3912 0.6241; 0.6114 0.3923 0.3742; 0.6343 0.3910 0.1248; 0.6766 0.1550 0.8202; 0.5637 0.1562 0.5713; 0.6763 0.1578 0.3200; 0.5502 0.1611 0.0686; 0.3689 0.8532 0.8758; 0.3824 0.8564 0.6271; 0.3629 0.8528 0.3766; 0.3885 0.8592 0.1256; 0.4324 0.5929 0.8232; 0.3172 0.5921 0.5717; 0.4296 0.5884 0.3185; 0.3173 0.5854 0.0706; 0.3692 0.3596 0.8666; 0.3854 0.3554 0.6193; 0.3597 0.3556 0.3687; 0.3878 0.3586 0.1199; 0.4242 0.0955 0.8277; 0.3138 0.0896 0.5724; 0.4286 0.0906 0.3240; 0.2902 0.0877 0.0716; 0.1280 0.8803 0.8703; 0.1302 0.8954 0.6242; 0.1117 0.8909 0.3771; 0.1474 0.8677 0.1366; 0.1794 0.6500 0.8233; 0.0667 0.6584 0.5765; 0.1815 0.6522 0.3278; 0.0724 0.6386 0.0801; 0.1186 0.3894 0.8757; 0.1363 0.3920 0.6228; 0.1135 0.3983 0.3770; 0.1325 0.3510 0.1227; 0.1734 0.1517 0.8272; 0.0634 0.1650 0.5570; 0.1760 0.1557 0.3167"}}, "notes_on_the_results": {"doubts": ["In every method the tetragonal cell has distorted with the cell's own period, and only 41 to 44% of the Hf and Zr that could have eight bonds keep them. That can halve its permittivity."]}, "run_times": ["one phase's search with PET-MAD, and its r²SCAN+rVV10 relaxations in our DFT code, 3 runs (95 atoms): 400 to 775 s each on 4 vCPUs (AMD EPYC).", "one phase's search with PET-MAD, and its r²SCAN+rVV10 relaxations in our DFT code, 3 runs (95 atoms): 798 to 1,360 s each on 8 vCPUs (AMD EPYC).", "one phase's r²SCAN+rVV10 relaxations in our DFT code as a clamped film, with starts and steps from PET-MAD, 3 runs (95 atoms): 150 to 509 s each on 8 vCPUs (AMD EPYC, Intel Xeon).", "r²SCAN+rVV10 relaxations and responses to fields and strains, for 3 phases, in our DFT code (95 atoms): 3,364 s on 16 vCPUs (Intel Xeon).", "the phases relaxed again in r²SCAN, in our DFT code, with steps from PET-MAD (95 atoms): 200 s on 8 vCPUs (Intel Xeon).", "r²SCAN relaxations and responses to fields and strains, for 3 phases, in our DFT code (95 atoms): 2,050 s on 16 vCPUs (Intel Xeon).", "the phases relaxed again in PBEsol, in our DFT code, with steps from PET-MAD (95 atoms): 146 s on 8 vCPUs (AMD EPYC).", "PBEsol relaxations and responses to fields and strains, for 3 phases, in our DFT code (95 atoms): 866 s on 16 vCPUs (AMD EPYC).", "the phases relaxed again in LDA, in our DFT code, with steps from PET-MAD (95 atoms): 158 s on 8 vCPUs (AMD EPYC).", "LDA relaxations and responses to fields and strains, for 3 phases, in our DFT code (95 atoms): 1,349 s on 16 vCPUs (Intel Xeon).", "HSE06 single points in our DFT code, with a search for lower electronic states (95 atoms): 1,069 s on 16 vCPUs (Intel Xeon)."]}